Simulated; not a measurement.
{"reaction": "ZrCp2Me2 + HF → ZrCp2MeF + CH4", "what": "Exchange of Me in bis(cyclopentadienyl)dimethylzirconium with HF, in the gas", "ligands": {"Cp": "cyclopentadienyl", "Me": "methyl"}, "about": "Each species is calculated as one uncharged molecule in vacuum, in its lowest form found, whatever its form in a real solid, liquid or vapour. Molecules are chosen to fill series, and some have never been made.", "series": ["Exchange of Me in MCp2Me2 with HF, in the gas", "Exchange of Me in ZrCp2Me2 with a co-reactant, in the gas"], "method": {"program": "The DFT code, in Gaussian basis sets, with all electrons and scalar relativity (X2C).", "structures": "Shapes, conformers and spins were searched with the learned potential OrbMol-v2. The lowest few of each spin were then relaxed in PBE0-D3(BJ), which also gave the harmonic vibrations. That used x2c-TZVPPall on C and H, and the energies' basis on other atoms.", "energies": "Single points on those structures, each with a search for lower electronic states, in x2c-TZVPPall (quadruple zeta from K on) with added diffuse functions, and with no counterpoise correction. Open shells are unrestricted, and so is a singlet where that lowers it. Each species has the spin that is lowest in ωB97M-V, which is the main method. ωB97M(2) is a double hybrid.", "CCSD(T)": "On restricted Hartree–Fock orbitals, in x2c-TZVPPall, plus MP2's change on going to x2c-QZVPPall with added diffuse functions. Hf to Hg instead have cc-pwCVTZ-PP and cc-pwCVQZ-PP, with core potentials. The valence is correlated, with any shells just under it, and the rest is frozen. It isn't extrapolated to a complete basis.", "thermal_terms": "An ideal gas at 1 bar, of rigid rotors with PBE0-D3(BJ)'s unscaled harmonic vibrations. The entropy of modes under about 100 cm⁻¹ is damped by Grimme's formula. Only one conformer counts, so entropies and free energies of floppy molecules are rough. All the methods share these terms, and the spin–orbit shift.", "charges_and_bond_orders": "Intrinsic charges and spin populations come from the DFT code's own form of intrinsic atomic orbitals, and bond orders are Wiberg–Mayer indices in similar orbitals.", "spin_orbit_coupling": "Its shift is that of self-consistent two-component PBE0, in a triple-zeta basis with spin–orbit core potentials on heavy atoms. A light degenerate radical has its first-order lowering instead, and a free F, Cl or Br atom has its hydride's shift plus that lowering (an atom's from the DFT code's built-in PBE atom)."}, "check_against_measurements": "This reaction counts as unchecked, as the check had too few cases like it. On 30 measured exchange enthalpies (nearly all the mean, per ligand, of replacing all of a centre's halides, methyls or hydrides with HF or water), ωB97M-V is off by a mean of 5 kJ/mol (11%), and passes the marks that were set beforehand.", "check_of_the_search": "Of 139 random reactions that were searched again, with 2.5 times the effort and other random starts, 0 of 263 species and 2 of 32 saddles came out over 4 kJ/mol lower. The largest fall in a barrier was 41 kJ/mol (13%). The reaction enthalpies moved by a mean of 0.1 kJ/mol (0.04%). That leaves out 1 whose repeat hadn't ended.", "products_less_reactants": {"enthalpy_at_298_K_kJ_per_mol": {"ωB97M-V": -215.3, "PBE0-D3(BJ)": -209.4, "r²SCAN-D4": -224.4, "ωB97M(2)": -215.6, "CCSD(T)": -208.2}, "agreement": "The 5 values agree on its sign. They span 16 kJ/mol, or 8% of ωB97M-V's.", "its_parts_kJ_per_mol": {"ωB97M-V electronic energy": -221.2, "spin–orbit shift": 0.0, "PBE0-D3(BJ) zero-point energy": 7.7, "heating to 298 K": -1.9}, "PBE0-D3(BJ)_entropy_at_298_K_J_per_mol_K": 0, "ωB97M-V_Gibbs_energy_at_1_bar_kJ_per_mol": {"298 K": -215, "500 K": -215, "700 K": -213}, "D3(BJ)_dispersion's_part_of_PBE0's_value_kJ_per_mol": 8.6}, "barrier": {"path": "One step, in the reactant's spin, in which one molecule of the co-reactant binds to the centre, and passes a hydrogen to the leaving ligand's donor atom. No other mechanism was searched, and one may be faster. Any complex of the two reactants isn't calculated here. Where a Lewis acid meets a base such as NH3 or H2O, the barrier from their complex can be higher by 100 kJ/mol or more.", "search": "It's the lowest found in 32 tries with the learned potential OrbMol-v2, refined in PBE0-D3(BJ). It was followed downhill to both sides in PBE0-D3(BJ) too.", "check_against_measurements": "This kind of step is unchecked, as the check had no such case. A check on 9 measured activation energies (of β-hydride elimination from alkyls of B, Al and Ga, and of the decay of SiH4, Si2H6 and GeH4) missed its marks, as only 5 gave a saddle in PBE0. With ωB97M-V added for such saddles, 9 of the same cases give one, and ωB97M-V is off by a mean of 10 kJ/mol (6.3%), and most on Si2H6, whose saddle lies under its products. Its changes between like molecules are 83% off, and too few are clear for a verdict.", "notes": ["The saddle lies below the separate reactants, which first bind to each other."], "from_the_separate_reactants_to_the_saddle_without_tunnelling": {"enthalpy_at_298_K_kJ_per_mol": {"ωB97M-V": -8.7, "PBE0-D3(BJ)": -9.4, "r²SCAN-D4": -18.8, "ωB97M(2)": -5.5, "CCSD(T)": -2.5}, "agreement": "The 5 values leave its sign open, as at least one is within 4 kJ/mol of zero. They span 16 kJ/mol, or 188% of ωB97M-V's.", "its_parts_kJ_per_mol": {"ωB97M-V electronic energy": -9.0, "spin–orbit shift": 0.0, "PBE0-D3(BJ) zero-point energy": 6.3, "heating to 298 K": -6.0}, "PBE0-D3(BJ)_entropy_at_298_K_J_per_mol_K": -149, "ωB97M-V_Gibbs_energy_at_1_bar_kJ_per_mol": {"298 K": 36, "500 K": 67, "700 K": 98}, "D3(BJ)_dispersion's_part_of_PBE0's_value_kJ_per_mol": -8.6}, "saddle_in_PBE0-D3(BJ)": {"imaginary_wavenumber_cm⁻¹": 167, "breaking": [{"bond": "F–H", "length_Å": 1.026, "order": 0.5}, {"bond": "Zr–C", "length_Å": 2.407, "order": 0.52}], "forming": [{"bond": "C–H", "length_Å": 1.57, "order": 0.27}, {"bond": "Zr–F", "length_Å": 2.634, "order": 0.14}], "moving_hydrogen's_intrinsic_charge_e": 0.39, "centre's_intrinsic_charge_e": 1.34, "atoms_Å": "Zr 0.000 0.000 0.000; C -1.478 -0.859 -1.889; C -0.281 -0.424 -2.482; C -0.175 0.968 -2.286; C -1.334 1.395 -1.595; C -2.134 0.265 -1.344; H -1.827 -1.879 -1.839; H 0.461 -1.049 -2.951; H 0.639 1.593 -2.617; H -1.572 2.409 -1.315; H -3.075 0.257 -0.821; C 0.574 2.342 0.726; C -0.011 1.733 1.854; C 0.856 0.710 2.291; C 1.963 0.674 1.428; C 1.785 1.677 0.448; H 0.166 3.170 0.170; H -0.955 1.997 2.304; H 0.678 0.048 3.124; H 2.788 -0.019 1.476; H 2.458 1.884 -0.369; C 0.753 -2.264 0.320; H 0.780 -2.262 1.413; H 1.558 -2.945 0.013; H -0.170 -2.757 0.006; C -1.696 -0.724 1.347; H -2.239 -1.549 0.876; H -2.428 0.054 1.584; H -1.294 -1.089 2.296; F 2.248 -0.748 -1.150; H 1.720 -1.423 -0.585"}}, "rates": {"method": "Transition-state theory for this one path, with no tunnelling or recrossing, for a free precursor molecule in 100 Pa of the co-reactant. It's capped where the step or its reverse would outrun the collisions of hard spheres 5 Å across. Where the two bind by over about 90 kJ/mol, most of the precursor can be held as their complex, and reacts more slowly than this. It's the forward rate alone, in the high-pressure limit, so a small molecule at a reactor's pressure can be far slower, and a surface far faster. The rates aren't checked against measurements, and an error of 10 kJ/mol changes one 8-fold at 300 °C. The methods share their entropies, whose error can be tenfold too, and isn't in the spread.", "200 °C": {"log10_of_the_rate_per_s": {"ωB97M-V": 3.1, "PBE0-D3(BJ)": 3.2, "r²SCAN-D4": 4.2, "ωB97M(2)": 2.7, "CCSD(T)": 2.4}, "spread_across_methods_in_powers_of_ten": 1.8, "in_ωB97M-V": {"set_by": "the saddle", "ΔH_kJ_per_mol": -10, "log10_of_the_prefactor_of_exp(−ΔH/RT)_per_s": 1.9}}, "300 °C": {"log10_of_the_rate_per_s": {"ωB97M-V": 3.0, "PBE0-D3(BJ)": 3.0, "r²SCAN-D4": 3.9, "ωB97M(2)": 2.7, "CCSD(T)": 2.4}, "spread_across_methods_in_powers_of_ten": 1.5, "in_ωB97M-V": {"set_by": "the saddle", "ΔH_kJ_per_mol": -11, "log10_of_the_prefactor_of_exp(−ΔH/RT)_per_s": 2.0}}, "400 °C": {"log10_of_the_rate_per_s": {"ωB97M-V": 2.9, "PBE0-D3(BJ)": 2.9, "r²SCAN-D4": 3.7, "ωB97M(2)": 2.6, "CCSD(T)": 2.4}, "spread_across_methods_in_powers_of_ten": 1.3, "in_ωB97M-V": {"set_by": "the saddle", "ΔH_kJ_per_mol": -11, "log10_of_the_prefactor_of_exp(−ΔH/RT)_per_s": 2.0}}}, "species": [{"species": "ZrCp2Me2", "name": "bis(cyclopentadienyl)dimethylzirconium", "formula": "C12H16Zr", "spin": "singlet", "starts_relaxed": {"by the learned potential": 32, "by DFT, until clearly higher": 1}, "in_PBE0-D3(BJ)": {"bonds_to_the_centre": [{"ligand": "Cp", "count": 2, "binds": "by 5 of its 5 possible donor atoms", "distances_Å": {"Zr–C": [2.502, 2.507, 2.535, 2.536, 2.544]}, "sum_of_those_bonds'_orders": 1.2, "ligand's_intrinsic_charge_e": -0.27}, {"ligand": "Me", "count": 2, "distances_Å": {"Zr–C": 2.268}, "bond_order": 0.82, "relaxed_force_constant_N_per_m": 161, "ligand's_intrinsic_charge_e": -0.38}], "angles_degrees": {"C–Zr–C": [100], "C–Zr–Cp": [105], "Cp–Zr–Cp": [133]}, "centre's_charge_e": {"intrinsic": 1.31, "Bader": 2.1}, "dipole_moment_D": 1.8, "highest_filled_level_eV": -6.81, "orbital_gap_eV": 5.77, "zero_point_energy_kJ_per_mol": 627.3, "entropy_at_298_K_J_per_mol_K": 487, "strongest_harmonic_infrared_bands_[cm⁻¹,km/mol]": [[471, 35], [497, 39], [819, 344], [1044, 47], [3098, 80]], "atoms_Å": "Zr 0.000 0.000 0.000; C -1.224 -0.955 -2.015; C 0.061 -0.595 -2.464; C 0.178 0.805 -2.368; C -1.043 1.310 -1.860; C -1.910 0.219 -1.652; H -1.606 -1.961 -1.935; H 0.828 -1.275 -2.800; H 1.040 1.391 -2.644; H -1.277 2.348 -1.682; H -2.913 0.271 -1.261; C 0.789 2.283 0.673; C 0.276 1.710 1.851; C 1.105 0.627 2.204; C 2.138 0.534 1.253; C 1.941 1.551 0.298; H 0.384 3.136 0.152; H -0.610 2.027 2.379; H 0.955 -0.036 3.043; H 2.927 -0.201 1.244; H 2.570 1.749 -0.556; C 1.049 -2.010 0.072; H 1.237 -2.284 1.116; H 2.010 -2.048 -0.450; H 0.410 -2.781 -0.369; C -1.815 -0.471 1.278; H -2.351 -1.322 0.846; H -2.535 0.347 1.379; H -1.498 -0.750 2.288"}}, {"species": "HF", "name": "hydrogen fluoride", "formula": "HF", "smiles": "F", "spin": "singlet"}, {"species": "ZrCp2MeF", "name": "bis(cyclopentadienyl)fluoro(methyl)zirconium", "formula": "C11H13FZr", "spin": "singlet", "starts_relaxed": {"by the learned potential": 32, "by DFT, until clearly higher": 1}, "in_PBE0-D3(BJ)": {"bonds_to_the_centre": [{"ligand": "Cp", "count": 1, "binds": "by 5 of its 5 possible donor atoms", "distances_Å": {"Zr–C": [2.503, 2.525, 2.539, 2.543, 2.547]}, "sum_of_those_bonds'_orders": 1.18, "ligand's_intrinsic_charge_e": -0.28}, {"ligand": "Cp", "count": 1, "binds": "by 5 of its 5 possible donor atoms", "distances_Å": {"Zr–C": [2.522, 2.523, 2.531, 2.532, 2.54]}, "sum_of_those_bonds'_orders": 1.18, "ligand's_intrinsic_charge_e": -0.28}, {"ligand": "Me", "count": 1, "distances_Å": {"Zr–C": 2.27}, "bond_order": 0.83, "relaxed_force_constant_N_per_m": 161, "ligand's_intrinsic_charge_e": -0.37}, {"ligand": "F", "count": 1, "distances_Å": {"Zr–F": 1.936}, "bond_order": 0.79, "relaxed_force_constant_N_per_m": 318, "ligand's_intrinsic_charge_e": -0.52}], "angles_degrees": {"C–Zr–Cp": [103, 104], "C–Zr–F": [99], "Cp–Zr–Cp": [131], "Cp–Zr–F": [108]}, "centre's_charge_e": {"intrinsic": 1.44, "Bader": 2.24}, "dipole_moment_D": 2.51, "highest_filled_level_eV": -6.89, "orbital_gap_eV": 5.96, "zero_point_energy_kJ_per_mol": 542.4, "entropy_at_298_K_J_per_mol_K": 474, "strongest_harmonic_infrared_bands_[cm⁻¹,km/mol]": [[347, 41], [597, 95], [821, 336], [1044, 51], [3106, 42]], "atoms_Å": "Zr 0.000 0.000 0.000; C 0.927 2.080 1.132; C 1.229 2.193 -0.235; C 2.143 1.162 -0.567; C 2.425 0.440 0.611; C 1.664 0.992 1.653; H 0.245 2.704 1.687; H 0.830 2.928 -0.916; H 2.574 0.982 -1.540; H 3.057 -0.431 0.682; H 1.625 0.630 2.669; C -0.566 -0.960 -2.264; C -0.407 0.427 -2.452; C -1.454 1.082 -1.766; C -2.258 0.096 -1.159; C -1.707 -1.164 -1.464; H 0.093 -1.731 -2.634; H 0.372 0.905 -3.025; H -1.613 2.148 -1.715; H -3.134 0.278 -0.559; H -2.066 -2.117 -1.109; C -1.490 0.340 1.678; H -0.972 0.318 2.641; H -2.047 1.280 1.624; H -2.221 -0.476 1.672; F 0.555 -1.803 0.438"}}, {"species": "CH4", "name": "methane", "formula": "CH4", "smiles": "C", "spin": "singlet"}], "run_times": ["search over shapes, conformers and spins, with the learned potential OrbMol-v2, 4 runs (2 to 29 atoms): 10 to 319 s each on 4 vCPUs (AMD EPYC).", "PBE0-D3(BJ) relaxations and vibrations, in the DFT code, 2 runs (26 to 29 atoms): 222 to 290 s each on 16 vCPUs (AMD EPYC).", "single points in four functionals, with PBE0's charges and bond orders, in the DFT code, 3 runs (26 to 31 atoms): 196 to 237 s each on 16 vCPUs (AMD EPYC).", "PBE0-D3(BJ) relaxations and vibrations, in the DFT code, 2 runs (2 to 5 atoms): 4 to 7 s each on 4 vCPUs (AMD EPYC).", "single points in four functionals, with PBE0's charges and bond orders, in the DFT code, 2 runs (2 to 5 atoms): 9 to 14 s each on 4 vCPUs (AMD EPYC).", "PBE0 single points without and with spin–orbit coupling, in the DFT code, 2 runs (26 to 29 atoms): 42 to 46 s each on 8 vCPUs (AMD EPYC).", "CCSD(T) in a triple-zeta basis, and MP2 in a quadruple-zeta one, in the DFT code (29 atoms): 64 s on one H200.", "PBE0 single points without and with spin–orbit coupling, in the DFT code, 2 runs (2 to 5 atoms): 3 s each on 4 vCPUs (AMD EPYC).", "CCSD(T) in a triple-zeta basis, and MP2 in a quadruple-zeta one, in the DFT code, 2 runs (2 to 5 atoms): 3 to 5 s each on 4 vCPUs (AMD EPYC).", "CCSD(T) in a triple-zeta basis, and MP2 in a quadruple-zeta one, in the DFT code, 2 runs (26 to 31 atoms): 56 to 102 s each on one H100.", "search for the saddle point, with the learned potential OrbMol-v2 (31 atoms): 1,056 s on 4 vCPUs (AMD EPYC).", "PBE0-D3(BJ) saddle search and vibrations, in the DFT code (31 atoms): 1,097 s on 16 vCPUs (AMD EPYC).", "PBE0 single points without and with spin–orbit coupling, in the DFT code (31 atoms): 35 s on 16 vCPUs (AMD EPYC)."]}